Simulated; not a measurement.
{"formula": "YNiC", "space_group": "P4_2/mmc", "property": "Bader charges", "method": {"name": "r²SCAN, with Bader's analysis of the density", "program": "our DFT code", "known_error": "In our tests on over 100 crystals, our DFT code's and VASP's mean charges of an element differed by 0.01 e in the median, and by about 0.3 e at most, in perchlorates, where our DFT code's match a calculation with all the electrons."}, "notes": ["A Bader charge is not an oxidation state: in a salt it's usually smaller, and in an alloy it also counts how the atoms share the space.", "Our own script averages the atoms' charges, and gives any maximum of the density on a bond between two like atoms of a non-metal or metalloid to those atoms.", "Electrons between the atoms, as in an electride, count as an atom's unless the density has a maximum there."], "structure": {"cell": {"a": 3.612, "c": 6.947}, "sites": [["Y", "2e", 0, 0, 0.25], ["Ni", "2b", 0.5, 0.5, 0], ["C", "2c", 0, 0.5, 0]], "relaxed_in": "r²SCAN", "starting_structure": "a calculated one, made by putting other elements into a structure from the Materials Project or the Crystallography Open Database and relaxing it with the learned potential PET-OMat"}, "values": {"mean_charges_e": {"Y": 1.82, "Ni": -0.19, "C": -1.64}, "mean_basin_volumes_Å3": {"Y": 14.4, "Ni": 17.0, "C": 13.9}}, "ground_state": {"method": "r²SCAN", "program": "our DFT code", "energy_above_hull_meV_per_atom": 0, "magnetic_order": "none"}, "run_times": {"this_property": ["Our DFT code, r²SCAN single point with Bader charges (6 atoms, 968 k-points): 9 s on 4 vCPUs (AMD EPYC)."]}}